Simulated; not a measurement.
{"formula": "La6Sn2SbTe3", "space_group": "C2/m", "property": "plasma frequency and Fermi velocity", "method": {"name": "r²SCAN+rVV10", "program": "The DFT code and BoltzTraP2 26.3.1", "known_error": "In our tests on 28 metals, its plasma frequencies missed the measured ones by 13% in the median and were mostly too high, most of all in the magnets Fe and FeSn, at 1.7 and 2.6 times the measured."}, "notes": ["BoltzTraP2 interpolated the bands from 162 irreducible k-points. The sums over the Fermi surface are at 300 K, without spin–orbit coupling. The plasma frequency is Drude's, unscreened. All electrons are taken to have one mean free path λ, which isn't calculated. Correlations that make electrons heavier are left out."], "structure": {"cell": {"a": 20.114, "b": 4.617, "c": 9.237, "beta": 103.17}, "sites": [["La", "4i", 0.1652, 0, 0.0908], ["La", "4i", 0.1692, 0, 0.577], ["La", "4i", 0.4966, 0, 0.754], ["Sn", "4i", 0.3338, 0, 0.6679], ["Sb", "2a", 0, 0, 0], ["Te", "2c", 0, 0, 0.5], ["Te", "4i", 0.3344, 0, 0.1665]], "relaxed_in": "r²SCAN+rVV10", "starting_structure": "a calculated one from the Alexandria database"}, "values": {"plasma_frequency_eV": 2.58, "rms_fermi_velocity_1e5_m_per_s": 6.04, "resistivity_times_mean_free_path_1e-16_ohm_m2": 46.0, "lowest_plasma_frequency_eV": 2.23, "highest_plasma_frequency_eV": 2.8, "resistivity_times_mean_free_path_along_best_axis_1e-16_ohm_m2": 40.1, "resistivity_times_mean_free_path_along_worst_axis_1e-16_ohm_m2": 57.8}, "ground_state": {"method": "r²SCAN+rVV10", "program": "dft", "energy_above_hull_meV_per_atom": 5, "magnetic_order": "none"}, "notes_on_the_results": {"notes": ["The plasma frequency is 2.80 eV along b, 2.68 normal to the ab plane and 2.23 along a, with a root mean square of 2.58. On their own k-mesh, these sums have 0.24 states per eV and atom at the Fermi level.", "The resistivity times λ is 40.1 × 10⁻¹⁶ Ω m² along b, 43.5 at 3° from the normal to the ab plane and 57.8 at 3° from a, with a harmonic mean of 46.0."]}, "run_times": {"this_property": ["r²SCAN+rVV10 single point with band energies, 3 runs (12 atoms, 120 k-points): from 21 s (bands at 58 k-points) to 71 s (bands at 320 k-points) on 16 vCPUs (AMD EPYC), summing to 2.1 min.", "BoltzTraP2, band interpolation and Boltzmann transport, 2 runs (12 atoms, 5 bands): 2 s (58 irreducible k-points) and 3 s (162 irreducible k-points) on 4 vCPUs (AMD EPYC).", "Together these used 34 vCPU-minutes."]}}